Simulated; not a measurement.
{"formula": "TbAl", "space_group": "Pbcm", "property": "relaxed structure and formation energy", "method": {"name": "r²SCAN", "program": "our DFT code", "known_error": "On compounds of trivalent lanthanides with 4f in the core in our tests, it missed measured volumes by 1.5% and five formation enthalpies by 0.1 eV per atom on average. Its competing phases and elements may have used one too. Put on one zero, their energies agreed within 0.13 meV per atom in nine of ten, but about one magnetic run in fifty ended in another state."}, "notes": ["A learned potential took the relaxation's first steps, and DFT finished it. No distortion of lower symmetry was looked for, except any that an order of spins or orbitals brings, so the crystal may be unstable against one.", "The hull is built from a list of measured and predicted phases of these elements, in the same method. Most of those were relaxed by a learned potential and then loosely by DFT, which in a few left the potential's cell as it was.", "The states at the Fermi level are averaged over about 0.1 eV.", "A label such as Tb1 counts that element's sites, in the structure's order.", "Tb is calculated as trivalent, with its 4f electrons held in the core, so their moment and levels are left out. Its PAW file is pslibrary's, regenerated with an added f projector that was set by agreement with VASP."], "caution": "Some of these results are doubtful; see the notes after them.", "structure": {"cell": {"a": 5.833, "b": 11.441, "c": 5.619}, "sites": [["Tb", "4d", 0.0955, 0.1665, 0.25], ["Tb", "4d", 0.3354, 0.4857, 0.25], ["Al", "4c", 0.5665, 0.25, 0], ["Al", "4d", 0.165, 0.9003, 0.25]], "relaxed_in": "r²SCAN", "before_relaxation": {"source": "a calculated one from the Materials Project", "space_group": "Pbcm", "cell": {"a": 5.831, "b": 11.441, "c": 5.621}, "sites": [["Tb", "4d", 0.0963, 0.1669, 0.25], ["Tb", "4d", 0.3366, 0.4858, 0.25], ["Al", "4c", 0.5677, 0.25, 0], ["Al", "4d", 0.1642, 0.9008, 0.25]]}}, "values": {"formation_energy_eV_per_atom": -0.481, "energy_above_hull_meV_per_atom": 0, "band_gap_eV": 0.0, "states_at_fermi_level_per_eV_per_atom": 0.52, "unenhanced_sommerfeld_coefficient_mJ_per_K2_per_mol_of_atoms": 1.22, "density_g_per_cm3": 6.59, "volume_Å3_per_atom": 23.44, "magnetic_order_without_4f_moments": "none", "dimensions_of_bonding": 3, "is_polar": false, "nearest_neighbours_Å": {"Al–Al": 2.72, "Tb–Al": 3.07}, "neighbours": {"Tb1": "8 Al at 3.07 to 3.52 Å and 5 Tb (1 at 3.25, 2 at 3.40 and 2 at 3.59 Å)", "Tb2": "8 Al at 3.07 to 3.38 Å and 5 Tb (1 at 3.25, 2 at 3.42 and 2 at 3.59 Å)", "Al1": "4 Al (2 at 2.72 and 2 at 2.81 Å) and 8 Tb at 3.23 to 3.52 Å [icosahedron]", "Al2": "2 Al at 2.72 Å (62° apart) and 8 Tb at 3.07 to 3.28 Å"}, "lowest_mixture_of_other_formulas": [{"formula": "Tb16Al13", "space_group": "P-62m", "share_of_atoms": 0.763, "formation_energy_eV_per_atom": -0.426, "structure_is_by_analogy": true}, {"formula": "TbAl2", "space_group": "Fd-3m", "share_of_atoms": 0.237, "formation_energy_eV_per_atom": -0.588, "structure_is_from": "the Materials Project"}], "energy_above_that_mixture_meV_per_atom": -17}, "measured": ["The measured magnetic order is antiferromagnetic, in a non-collinear pattern, by neutron diffraction, at low temperature (Barbara et al., Journal of Applied Physics, 1968). The calculation holds the 4f electrons of Tb in the core, and so leaves out their moments.", "The measured Néel temperature is 72 K, by magnetisation measurements (Barbara et al., Journal of Applied Physics, 1968). The calculation holds the 4f electrons of Tb in the core, and so leaves out their moments.", "A real order can be non-collinear, or repeat over a longer distance than any of the few arrangements that are calculated.", "Measured: density 6.621 g/cm³ (X-ray density)."], "notes_on_the_results": {"notes": ["The formation energy is relative to hcp Tb (with weak ferromagnetic 5d moments in r²SCAN; another order or stacking of that metal may lie slightly lower) and fcc Al.", "Learned potentials relaxed some other structures of this formula and put them higher, and DFT didn't calculate them, so one may still be lower. The nearest are in space groups Cmcm and Pm-3m, and are estimated to lie about 10 and 45 meV per atom higher.", "The relaxed crystal is itself among the listed phases, one from the Materials Project, and the Materials Project or the COD lists a sample in its space group.", "Formation energies here have false steps from one lanthanide to the next. The energy above the hull mostly cancels these steps. These calculations overstate the lanthanides' contraction. In our r²SCAN tests against measured cells, insulators' volumes were typically 2% too large with Pr or Nd and 1 to 2% too small with Dy to Tm, against 0.5% too large with Y, La or Lu.", "No lower state came from starting with parallel or opposed spins.", "In r²SCAN the crystal came out without moments, but a metal with much Tb can have a lower state with weak 5d moments, as the element has. Its formation energy, and any height above the hull, would then be slightly too high."]}, "run_times": {"relaxation_and_ground_state": ["The learned potential PET-OMat, first guess at the structure, which DFT may not use (16 atoms): 7 s on 4 vCPUs (Intel Xeon).", "Our DFT code, r²SCAN single point, 2 runs (16 atoms): 11 s (100 k-points, light settings) and 25 s (24 k-points, spin-polarised) on 4 vCPUs (AMD EPYC).", "Our DFT code, r²SCAN single point, 9 runs (16 atoms): from 8 s to 17 s (both of those: 100 k-points, spin-polarised, light settings) on 16 vCPUs (AMD EPYC), summing to 1.7 min.", "Our DFT code, r²SCAN relaxation (16 atoms, 100 k-points, 6 steps): 12 s on 16 vCPUs (AMD EPYC).", "Our DFT code, r²SCAN single point with band energies (16 atoms, 144 k-points, bands at 107 k-points): 12 s on 16 vCPUs (AMD EPYC).", "Together these used 37 vCPU-minutes."]}}